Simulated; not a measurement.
{"formula": "DyNiSi2", "space_group": "Cmcm", "property": "plasma frequency and Fermi velocity", "method": {"name": "r²SCAN", "program": "Our DFT code and BoltzTraP2 26.3.1", "known_error": "In our tests on 28 metals, its plasma frequencies missed the measured ones by 13% in the median and were mostly too high, most of all in the magnets Fe and FeSn, at 1.7 and 2.6 times the measured."}, "notes": ["BoltzTraP2 interpolated the bands from 264 irreducible k-points. The sums over the Fermi surface are at 300 K, without spin–orbit coupling. The plasma frequency is Drude's, unscreened. All electrons are taken to have one mean free path λ, which isn't calculated. Correlations that make electrons heavier are left out.", "The remaining notes are on the crystal's structure and ground state.", "Dy is calculated as trivalent, with its 4f electrons held in the core, so their moment and levels are left out. Its PAW file is pslibrary's, regenerated with an added f projector that was set by agreement with VASP."], "structure": {"cell": {"a": 3.974, "b": 16.316, "c": 3.954}, "sites": [["Dy", "4c", 0, 0.1063, 0.25], ["Ni", "4c", 0, 0.3221, 0.25], ["Si", "4c", 0, 0.4598, 0.25], ["Si", "4c", 0, 0.7497, 0.25]], "relaxed_in": "r²SCAN", "starting_structure": "a calculated one from the Materials Project"}, "values": {"plasma_frequency_eV": 4.71, "rms_fermi_velocity_1e5_m_per_s": 6.35, "resistivity_times_mean_free_path_1e-16_ohm_m2": 15.0, "lowest_plasma_frequency_eV": 3.8, "highest_plasma_frequency_eV": 5.15, "resistivity_times_mean_free_path_along_best_axis_1e-16_ohm_m2": 13.0, "resistivity_times_mean_free_path_along_worst_axis_1e-16_ohm_m2": 21.2}, "ground_state": {"method": "r²SCAN", "program": "our DFT code", "energy_above_hull_meV_per_atom": 0, "magnetic_order_without_4f_moments": "none"}, "notes_on_the_results": {"notes": ["The plasma frequency is 5.15 eV along c, 5.06 along a and 3.80 along b, with a root mean square of 4.71. On their own k-mesh, these sums have 0.34 states per eV and atom at the Fermi level.", "The resistivity times λ is 13.0 × 10⁻¹⁶ Ω m² along c, 13.2 along a and 21.2 along b, with a harmonic mean of 15.0."]}, "run_times": {"this_property": ["Our DFT code, r²SCAN single point with band energies (8 atoms, 360 k-points, bands at 112 k-points): 16 s on 4 vCPUs (AMD EPYC).", "Our DFT code, r²SCAN single point with band energies, 2 runs (8 atoms, 360 k-points): 7 s (bands at 264 k-points) and 11 s (bands at 320 k-points) on 16 vCPUs (AMD EPYC).", "BoltzTraP2, band interpolation and Boltzmann transport, 2 runs (8 atoms, 5 bands): 5 s (112 irreducible k-points) and 6 s (264 irreducible k-points) on 4 vCPUs (AMD EPYC).", "Together these used 6.6 vCPU-minutes."]}}